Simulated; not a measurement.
{"formula": "MgNi4Zn3", "space_group": "P4/mmm", "property": "orbital make-up of the electronic states", "method": {"name": "r²SCAN, with Löwdin's projections of the states", "program": "our DFT code", "known_error": "In our tests on 61 crystals, our DFT code and VASP agreed within 0.05 eV on a centre and 1 point on a share nine times in ten, but another choice of orbitals often changes a share by 10 to 60% of itself, and typically moves a centre by 0.1 eV, or by 0.3 for an early metal's d and 0.7 for a metal's p."}, "notes": ["Our DFT code projects the states on free atoms' orbitals, made orthogonal by Löwdin's method, and our own script averages over energy, so counts and shares are approximate.", "A shell's centre is the mean energy of the middle 80% of its filled states, over all its element's atoms, and its marks are the means around their 10% and 90% points. Its count includes its share of the bonds, so a formally empty shell has one too.", "In our tests against measurement (in arXiv:1505.05245 and arXiv:2007.11150), r²SCAN put the d states of Zn and Cd 1.6 to 3.2 eV too high.", "Energies are from the Fermi level, and states are counted down to −12 eV, or −17 for Zn 3d. A shell may have gaps between its marks, so its centre is a mean and needn't be a level. Weight in a distant band can pull a mark far out, and the centre too.", "Densities of states are of both spins, and are converged to about 5%, except beside narrow peaks and in dips. Those at the Fermi level are averaged over about 0.1 eV, so beside a steep edge they take in its tail."], "caution": "Some of these results are doubtful; see the notes after them.", "structure": {"cell": {"a": 3.866, "c": 6.413}, "sites": [["Mg", "1a", 0, 0, 0], ["Ni", "4i", 0, 0.5, 0.2605], ["Zn", "1b", 0, 0, 0.5], ["Zn", "1c", 0.5, 0.5, 0], ["Zn", "1d", 0.5, 0.5, 0.5]], "relaxed_in": "r²SCAN", "starting_structure": "a calculated one from the Alexandria database"}, "values": {"filled_shells": {"Ni 3d": {"electrons_per_atom": 9.1, "centre_eV": -1.74, "lower_mark_eV": -3.2, "upper_mark_eV": -0.9}, "Zn 3d": {"electrons_per_atom": 10.0, "centre_eV": -7.38, "lower_mark_eV": -7.8, "upper_mark_eV": -6.8}}, "states_at_the_fermi_level_per_eV_per_atom": 0.27, "mean_states_per_eV_per_atom_in_ranges_from_the_fermi_level": {"−1.5 to 0 eV": 1.47, "−0.3 to 0 eV": 0.26, "0 to 0.3 eV": 0.29, "0 to 1.5 eV": 0.35}, "shares_at_the_fermi_level_percent": {"Ni 3d": 52, "Zn 3d": 1, "the rest": 46}, "states_at_the_fermi_level_per_eV_per_atom_of_its_element": {"Ni 3d": 0.28, "Zn 3d": 0.01}}, "ground_state": {"method": "r²SCAN", "program": "our DFT code", "energy_above_hull_meV_per_atom": 20, "magnetic_order": "none"}, "notes_on_the_results": {"notes": ["Within 1.5 eV of the Fermi level the density of states, per eV and atom and averaged over about 0.1 eV, is highest (3.52) at −1.15 eV. It stays above half of that from −1.53 to −0.93 eV, which reaches beyond those 1.5 eV. Within 1.5 eV of the Fermi level it is lowest (0.26) at −0.15 eV.", "The rest of the states lies in shells that aren't named, such as most elements' outer s, or in no orbital, as between the atoms. At the Fermi level it is so large that the named shells are a poor description. Most metals' empty p shells aren't projected on, so their neighbours' counts and shares take in part of that weight."]}, "run_times": {"this_property": ["Our DFT code, r²SCAN single point with density of states (8 atoms, 486 k-points, 2,890-point k-mesh for the density of states): 37 s on 4 vCPUs (AMD EPYC)."]}}